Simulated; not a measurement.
{"material": "amorphous Si₆₆Mg₃₄ oxide", "family": "silicate, aluminate and oxynitride glasses", "design": {"Al": 0, "Mg": 34, "Sr": 0, "La": 0, "Y": 0, "Sc": 0, "Ta": 0, "Ti": 0, "nitrogen": 0}, "nominal_atomic_percent": {"Si": 24.81, "Mg": 12.78, "O": 62.41}, "method": "A learned potential (a NEP fitted to r²SCAN) cooled 16 melts of about 399 atoms from 3996 K at 7 K/ps in LAMMPS. Anions were kept from pairing in the melts, and any percentage of N in the name is of the anions. The densities and neighbours are the potential's, at 300 K, over the 16 that stayed amorphous. The mean coordination counts the anions around a cation, which lie within 2.7 Å of Mg and 2.1 Å of Si. The neighbours are counted in the same way. The rest are means over small cells, which the potential quenched faster. r²SCAN in the DFT code relaxed the atoms without spin, in a cell whose volume the potential had set, and HSE06 was run on the result. A gap lies between a cell's highest filled and lowest empty levels at Γ, so tail and defect states count. The formation energy is from the elements' crystals and O₂ and N₂ molecules, with no correction. The quench is many orders of magnitude faster than any real melt's, and the glass has no hydrogen or pores, so a deposited film may be denser or lighter. This composition may crystallise or unmix when it is really melted.", "check_against_measurements": {"summary": "This method's density was compared with 56 measurements on bulk silicate, aluminate and oxynitride glasses, of which 23 were new after the potential's last refit. It was 4% low on average and 11% low at worst, in the only glass with Ta, and a change between two glasses was off by 3.7% (root mean square). Only one glass had Ti, and every one with nitrogen also had Mg, Sr, Sc, Y or La. The number density is the same quantity over the known mean mass, so it has the same errors. No deposited film was compared, and nor was any gap, formation energy or coordination number.", "properties": {"density": {"bar": "met", "least_change_taken_as_resolved": "8%"}, "number density": {"bar": "met", "least_change_taken_as_resolved": "8%"}}}, "density_g_per_cm3": {"mean": 2.438, "standard_error": 0.008}, "atoms_per_nm3": {"mean": 73.185, "standard_error": 0.252}, "mean_coordination": {"mean": 4.215, "standard_error": 0.009}, "formation_energy_ev_per_atom": {"mean": -2.906, "standard_error": 0.005}, "r2scan_gap_ev": {"mean": 4.442, "standard_error": 0.05}, "hse06_gap_ev": {"mean": 5.552, "standard_error": 0.049}, "each_glass_density_g_per_cm3": [2.418, 2.442, 2.399, 2.428, 2.361, 2.435, 2.41, 2.468, 2.426, 2.441, 2.444, 2.464, 2.509, 2.474, 2.447, 2.436], "neighbours": {"Mg": {"O": {"number": 4.63, "distance_angstrom": 2.078}}, "Si": {"O": {"number": 4.002, "distance_angstrom": 1.63}}}, "small_cells": {"asked": 6, "relaxed": 6, "with_hse06": 6, "whose_relaxation_ended_early": 0, "with_crystalline_order": 0}, "run_times": ["a learned potential's quench at 7 K/ps in LAMMPS, 4 melts to a run, 4 runs (399 atoms): 4,050 to 5,088 s each on 4 vCPUs (AMD EPYC).", "a learned potential's quench of 6 small cells in LAMMPS (80 atoms): 322 s on 4 vCPUs (AMD EPYC).", "r²SCAN relaxation, 6 runs (80 to 82 atoms): 25 to 55 s each on 16 vCPUs (AMD EPYC, Intel Xeon).", "r²SCAN single point, 6 runs (80 to 82 atoms): 6 to 15 s each on 16 vCPUs (AMD EPYC, Intel Xeon).", "HSE06 single point, 6 runs (80 to 82 atoms): 13 to 23 s each on 16 vCPUs (AMD EPYC, Intel Xeon)."]}